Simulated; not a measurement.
{"formula": "Li2CeCu2S4", "space_group": "C2/m", "property": "orbital make-up of the electronic states", "method": {"name": "r²SCAN, with Löwdin's projections of the states", "program": "our DFT code", "known_error": "In our tests on 61 crystals, our DFT code and VASP agreed within 0.05 eV on a centre and 1 point on a share nine times in ten, but another choice of orbitals often changes a share by 10 to 60% of itself, and typically moves a centre by 0.1 eV, or by 0.3 for an early metal's d and 0.7 for a metal's p."}, "notes": ["Our DFT code projects the states on free atoms' orbitals, made orthogonal by Löwdin's method, and our own script averages over energy, so counts and shares are approximate.", "A shell's centre is the mean energy of the middle 80% of its filled states, over all its element's atoms, and its marks are the means around their 10% and 90% points. Its count includes its share of the bonds, so a formally empty shell has one too.", "Energies are from the valence-band top, and states are counted down to −12 eV, or −17 for Ce 5d and S 3p. A shell may have gaps between its marks, so its centre is a mean and needn't be a level. Weight in a distant band can pull a mark far out, and the centre too.", "The shares of the highest filled and the lowest empty state are means over any states that are degenerate with them. Those within 0.3 eV can differ, since a flatter band nearby can outweigh that state.", "The rest of the states lies in shells that aren't named, such as most elements' outer s, or in no orbital, as between the atoms. Most metals' empty p shells aren't projected on, so their neighbours' counts and shares take in part of that weight.", "The d shell of Ce is wide enough to take in part of the neighbours' states, so its weight in the filled states can be too high.", "These states are calculated without spin–orbit coupling, which would split Ce 4f.", "The remaining notes are on the crystal's structure and ground state.", "r²SCAN leaves the 4f electron of trivalent Ce at the Fermi level, which can make an insulator a metal. A partly filled 4f shell has several states in r²SCAN, and a calculation can end in one that is up to 0.1 eV per atom above the lowest.", "r²SCAN puts Cu's and Ag's filled d levels too high, so such a compound's gap is typically 0.6 to 1.1 eV too narrow, and can close."], "caution": "The crystal's structure or ground state is in some doubt; see the notes after the results.", "values": {"filled_shells": {"Ce 5d": {"electrons_per_atom": 2.3, "centre_eV": null, "lower_mark_eV": null, "upper_mark_eV": -1.3}, "Ce 4f": {"electrons_per_atom": 1.0, "centre_eV": -1.23, "lower_mark_eV": -3.2, "upper_mark_eV": -0.4}, "Cu 3d": {"electrons_per_atom": 9.7, "centre_eV": -2.15, "lower_mark_eV": -3.9, "upper_mark_eV": -0.8}, "S 3p": {"electrons_per_atom": 4.8, "centre_eV": -3.11, "lower_mark_eV": -4.8, "upper_mark_eV": -0.8}}, "shares_within_0.3_eV_of_the_valence_band_top_percent": {"S 3p": 46, "Cu 3d": 44, "Ce 4f": 6, "Ce 5d": 2, "the rest": 2}, "shares_within_0.3_eV_of_the_conduction_band_bottom_percent": {"Ce 4f": 96, "S 3p": 2, "Ce 5d": 1, "Cu 3d": 1, "the rest": 1}, "shares_of_the_highest_filled_state_percent": {"S 3p": 48, "Cu 3d": 41, "Ce 4f": 10, "the rest": 1}, "shares_of_the_lowest_empty_state_percent": {"Ce 4f": 97, "Ce 5d": 1, "the rest": 1}}, "structure": {"cell": {"a": 13.853, "b": 3.792, "c": 7.558, "beta": 120.94}, "sites": [["Li", "4i", 0.1413, 0, 0.7191], ["Ce", "2a", 0, 0, 0], ["Cu", "4i", 0.325, 0, 0.6189], ["S", "4i", 0.228, 0, 0.257], ["S", "4i", 0.4848, 0, 0.2467]], "relaxed_in": "r²SCAN", "starting_structure": "a calculated one from the Alexandria database"}, "ground_state": {"method": "r²SCAN", "program": "our DFT code", "energy_above_hull_meV_per_atom": 41, "magnetic_order": "none"}, "notes_on_the_results": {"notes": ["Part of Ce 5d lies far down, among the s bands, which pull its lower mark down to −12.6 eV, and can pull its centre too, which comes out at −4.27 eV, so neither is given as a value.", "The remaining notes are on the crystal's structure and ground state.", "Its Ce comes out tetravalent, with no moment, which is doubtful in a compound without N, O, F or Cl: in our tests Ce was trivalent in all 30 such compounds that had a gap and a measured structure, though most of their formulas ask for that. So the real crystal, if it exists, may have moments on Ce, and then a narrower gap or none, whatever the method's usual error."]}, "run_times": {"this_property": ["Our DFT code, r²SCAN single point with density of states (9 atoms, 9×9×9 k-mesh, 16×16×16 k-mesh for the density of states): 1.9 min on 16 vCPUs (Intel Xeon)."]}}